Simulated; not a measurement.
{"formula": "Cu6NbVSe8", "space_group": "P-42m", "property": "electric field gradients and quadrupole couplings", "method": {"name": "r²SCAN", "program": "dft", "known_error": "In our tests on 74 crystals, 83 quadrupole couplings of various elements lay typically 10% from the measured ones, and within 25% four times in five, though small ones can be far off."}, "notes": ["The gradients are for atoms at rest. Vzz is the tensor's principal value of largest size. A coupling is the size of eQVzz/h, for the isotope's tabulated quadrupole moment Q (Stone, IAEA, INDC(NDS)-0833, 2021). A site's number counts its element's sites in the structure's order.", "The remaining notes are on the crystal's structure and ground state.", "r²SCAN puts Cu's and Ag's filled d levels too high, so such a compound's gap is typically 0.6 to 1.1 eV too narrow, and can close."], "structure": {"cell": {"a": 5.624, "c": 11.238}, "sites": [["Cu", "2e", 0.5, 0, 0], ["Cu", "2f", 0.5, 0, 0.5], ["Cu", "2g", 0, 0, 0.2523], ["Nb", "1a", 0, 0, 0], ["V", "1c", 0, 0, 0.5], ["Se", "4n", 0.2414, 0.2414, 0.38], ["Se", "4n", 0.2509, 0.2509, 0.8738]], "relaxed_in": "r²SCAN", "starting_structure": "a calculated one from the Materials Project"}, "values": {"sites": {"Cu1": {"Vzz_1e21_V_per_m2": -1.49, "asymmetry": 0.01, "Vzz_axis": "at right angles to c", "isotope": "63Cu", "quadrupole_coupling_size_MHz": 7.91, "highest_NQR_line_MHz": 3.95}, "Cu2": {"Vzz_1e21_V_per_m2": -1.51, "asymmetry": 0.01, "Vzz_axis": "at right angles to c", "isotope": "63Cu", "quadrupole_coupling_size_MHz": 8.01, "highest_NQR_line_MHz": 4.0}, "Cu3": {"Vzz_1e21_V_per_m2": -1.54, "asymmetry": 0.18, "Vzz_axis": "along c", "isotope": "63Cu", "quadrupole_coupling_size_MHz": 8.21, "highest_NQR_line_MHz": 4.13}, "Nb": {"Vzz_1e21_V_per_m2": 0.32, "asymmetry": 0.0, "isotope": "93Nb", "quadrupole_coupling_size_MHz": 2.48, "highest_NQR_line_MHz": 0.413}, "V": {"Vzz_1e21_V_per_m2": -0.187, "asymmetry": 0.0, "isotope": "51V", "quadrupole_coupling_size_MHz": 0.235, "highest_NQR_line_MHz": 0.05}, "Se1": {"Vzz_1e21_V_per_m2": -3.32, "asymmetry": 0.01}, "Se2": {"Vzz_1e21_V_per_m2": -7.3, "asymmetry": 0.01}}}, "ground_state": {"method": "r²SCAN", "program": "dft", "energy_above_hull_meV_per_atom": 0, "magnetic_order": "none"}, "notes_on_the_results": {"notes": ["By Löwdin's projections, Cu1's d orbitals hold 9.74 electrons, and dxy + dx²−y² − (dxz + dyz)/2 − dz² is +0.03, with z along the axis of Vzz; Cu2's d orbitals hold 9.73 electrons, and dxy + dx²−y² − (dxz + dyz)/2 − dz² is +0.02, with z along the axis of Vzz; Cu3's d orbitals hold 9.74 electrons, and dxy + dx²−y² − (dxz + dyz)/2 − dz² is +0.03, with z along the axis of Vzz. These counts move charge from anions to cations, so they compare only between sites with like neighbours, and to about 0.03 electron. A positive imbalance makes Vzz more positive, but uneven p orbitals, which aren't counted, often outweigh it."]}, "run_times": {"this_property": ["r²SCAN single point with electric field gradients (16 atoms, 128 k-points): 69 s on 4 vCPUs (AMD EPYC).", "r²SCAN single point (16 atoms, 128 k-points): 81 s on 4 vCPUs (AMD EPYC).", "Together these used 10 vCPU-minutes."]}}